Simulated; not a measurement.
{"material": "PdGe on GaN(10-10)", "family": "contacts to nitride semiconductors", "design": {"semiconductor": "GaN", "face": "(10-10)", "contact": "PdGe"}, "name": "PdGe on GaN(10-10)", "semiconductor": "GaN", "semiconductor_face": "(10-10)", "contact": "PdGe", "contact_structure": "MnP type", "contact_space_group": "Pnma", "spin": "none, so any magnetic order is left out", "terminating_element": null, "segregated_element": null, "method": "Periodic cells of alternating semiconductor and contact, each with two interfaces and its own orientation of the contact, which takes the strain. The learned potential PET-MAD chose each cell's endings and arrangement. Our DFT code then relaxed all but the semiconductor's middle in r²SCAN (PAW, 480 eV). A barrier joins r²SCAN's Fermi level to the bulk's HSE06 band edges through the electrostatic potential in that middle, with spin–orbit coupling in the valence edge. It and the interface energy are means of the cell's two interfaces. The interface energy is against the bulk semiconductor and the strained contact, whose strain energy is the learned potential's, at the chemical potentials given, which are in the middle of any range that is left free, and against the pure element for any added atoms. That with no reservoir has each cell at the potentials that favour it least, of those that the two crystals allow. A relaxation has settled once its forces are under 0.12 eV/Å and the next step promises under 0.03 eV, or once they are under 0.35 eV/Å and two steps have gained under 0.03 eV.", "check_against_measurements": {"summary": "This method failed its comparison with measurements on such contacts. Against published electron barriers of 13 contacts on GaN and AlN, it was 1.16 eV off (root mean square), though studies of n-type and p-type layers differ by more than that among themselves. Within one study, the difference between two contacts was 1.00 eV off, which is worse than the 0.42 eV of predicting none. AlGaN₂, BN, most compounds and interface energies are unchecked. That comparison came before the search was made to favour stoichiometric faces, and a rerun of most of its cases was still worse than predicting none. The calculated gaps of GaN and AlN are 3.15 and 5.61 eV, against a measured 3.43 (Liu et al., MRS Proceedings) and 6.02 (Physical Review B 82, 075208, 2010). So these values are this method's, and aren't known to be a real contact's.", "properties": {}}, "notes": ["every interface is clean and at 0 K; the search lets the outer 3 to 4 Å of each crystal mix, which for a reactive metal can take up most or all of the contact, as that may be only 11 Å thick", "the search is short and can miss the lowest arrangement, and the barriers have no image lowering or band bending", "the k-mesh is shifted to leave out the zone's centre, so states at a band's very edge aren't sampled; a negative barrier means that the Fermi level lies in the band, and its size is rough", "VASP supplied the band edges' small steps from the k-mesh to the true extrema, and the spin–orbit shift", "in choosing the cells, any more or less N than a stoichiometric face has was priced at whichever end of the semiconductor's range of chemical potentials favours it least"], "electron_barrier_eV": 1.35, "hole_barrier_eV": 1.8, "hse06_band_gap_eV": 3.15, "interface_energy_J_per_m2": 1.7, "interface_energy_with_no_reservoir_J_per_m2": 1.91, "values_are": "means over the cells", "cells_without_a_result": 0, "barrier_standard_error_eV": 0.16, "barrier_standard_error_is": "from the 0.27 eV by which such a contact's cells usually scatter", "chemical_potentials_against_the_elements_eV": {"Ga": -0.65, "N": -0.65, "Pd": -0.42, "Ge": -0.42}, "cells": [{"contact_face": "(100)", "contact_strains_percent": [1.5, -2.6], "area_angstrom2": 66.2, "formula": "Ga64Ge24N64Pd30", "electron_barrier_eV": 1.48, "hole_barrier_eV": 1.67, "interface_energy_J_per_m2": 1.76, "k_mesh": [4, 4, 1], "largest_force_eV_per_angstrom": 0.068, "relaxation_settled": true, "thickest_mixed_layer_angstrom": 0.0, "contact_atoms": 54, "contact_atoms_over_3.6_angstrom_from_the_semiconductors": 36, "structure_from_the_learned_potential": {"lattice_angstrom": [[6.377, 0.0, 0.0], [0.0, 10.388, 0.0], [-0.036, 2.597, 35.805]], "species": ["Pd", "Pd", "Pd", "Pd", "Pd", "Pd", "Ge", "Ge", "Ge", "Ge", "Ge", "Ge", "Pd", "Pd", "Pd", "Pd", "Pd", "Pd", "N", "N", "N", "Ga", "N", "Ga", "Ga", "Ga", "Ga", "Ga", "N", "N", "Ga", "Ga", "N", "N", "N", "N", "Ga", "Ga", "N", "N", "Ga", "Ga", "N", "N", "N", "N", "Ga", "Ga", "Ga", "Ga", "Ga", "N", "Ga", "N", "Ga", "N", "Ga", "N", "Ga", "N", "Ga", "N", "Ga", "N", "Ga", "N", "Ga", "N", "Ga", "N", "Ga", "N", "Ga", "N", "Ga", "N", "Ga", "N", "Ga", "N", "Ga", "N", "Ga", "N", "Ga", "N", "Ga", "N", "Ga", "N", "Ga", "N", "Ga", "N", "Ga", "N", "Ga", "N", "Ga", "N", "Ga", "N", "Ga", "N", "Ga", "N", "Ga", "N", "Ga", "N", "Ga", "N", "Ga", "N", "Ga", "Ga", "Ga", "Ga", "N", "N", "N", "N", "Ga", "Ga", "N", "N", "Ga", "Ga", "N", "N", "N", "N", "Ga", "Ga", "N", "N", "Ga", "Ga", "Ga", "Ga", "N", "Ga", "Ga", "N", "N", "N", "Pd", "Pd", "Pd", "Pd", "Pd", "Pd", "Ge", "Ge", "Ge", "Ge", "Ge", "Ge", "Pd", "Pd", "Pd", "Pd", "Pd", "Pd", "Ge", "Ge", "Ge", "Ge", "Ge", "Ge", "Pd", "Pd", "Pd", "Pd", "Pd", "Pd", "Ge", "Ge", "Ge", "Ge", "Ge", "Ge"], "cartesian_positions_angstrom": [[5.159, 0.522, -15.101], [1.249, 5.745, -15.079], [5.207, 7.536, -15.03], [5.198, 3.914, -15.038], [1.213, 2.193, -14.946], [1.27, 9.206, -14.928], [3.572, 2.272, -13.959], [3.891, 5.699, -13.841], [3.719, 9.183, -13.785], [0.442, 4.026, -13.091], [0.377, 7.367, -13.05], [0.487, 0.484, -12.978], [4.482, 0.644, -12.368], [2.0, 5.727, -12.358], [4.52, 3.823, -12.224], [1.934, 8.989, -12.14], [4.485, 7.418, -12.118], [1.898, 2.34, -12.112], [4.775, 8.364, -10.126], [4.768, 3.299, -10.103], [1.604, 3.171, -10.09], [4.775, 10.289, -10.058], [1.61, 8.51, -10.037], [1.593, 5.102, -10.03], [4.757, 5.216, -10.023], [1.611, 10.41, -9.959], [0.013, 7.791, -9.258], [6.35, 2.598, -9.263], [0.005, 5.838, -9.206], [6.35, 0.647, -9.197], [3.182, 7.791, -9.206], [3.214, 2.6, -9.211], [3.162, 5.842, -9.152], [3.222, 0.653, -9.148], [6.37, 3.228, -7.382], [6.377, 8.421, -7.376], [6.372, 5.181, -7.339], [6.373, 10.374, -7.333], [3.192, 3.232, -7.349], [3.191, 8.425, -7.345], [3.186, 5.181, -7.311], [3.195, 10.374, -7.306], [1.589, 0.638, -6.434], [4.786, 5.833, -6.43], [1.584, 5.831, -6.43], [4.79, 0.639, -6.423], [1.588, 2.596, -6.452], [4.789, 7.789, -6.443], [1.59, 7.789, -6.442], [4.787, 2.596, -6.439], [4.785, -0.003, -4.585], [4.784, 8.43, -4.6], [4.784, 5.193, -4.588], [4.784, 3.238, -4.599], [1.593, -0.001, -4.589], [1.593, 8.432, -4.601], [1.592, 5.191, -4.589], [1.592, 3.235, -4.605], [3.188, 7.792, -3.682], [3.188, 5.836, -3.682], [3.188, 2.599, -3.682], [3.188, 0.642, -3.682], [6.377, 7.792, -3.682], [6.377, 5.836, -3.682], [6.377, 2.599, -3.682], [6.377, 0.642, -3.682], [6.377, 0.002, -1.841], [6.377, 8.433, -1.841], [6.377, 5.196, -1.841], [6.377, 3.239, -1.841], [3.188, 0.002, -1.841], [3.188, 8.433, -1.841], [3.188, 5.196, -1.841], [3.188, 3.239, -1.841], [4.783, 7.792, -0.92], [4.783, 5.836, -0.92], [4.783, 2.599, -0.92], [4.783, 0.642, -0.92], [1.594, 7.792, -0.92], [1.594, 5.836, -0.92], [1.594, 2.599, -0.92], [1.594, 0.642, -0.92], [1.594, 0.002, 0.92], [1.594, 8.433, 0.92], [1.594, 5.196, 0.92], [1.594, 3.239, 0.92], [4.783, 0.002, 0.92], [4.783, 8.433, 0.92], [4.783, 5.196, 0.92], [4.783, 3.239, 0.92], [6.377, 7.792, 1.841], [6.377, 5.836, 1.841], [6.377, 2.599, 1.841], [6.377, 0.642, 1.841], [3.188, 7.792, 1.841], [3.188, 5.836, 1.841], [3.188, 2.599, 1.841], [3.188, 0.642, 1.841], [3.188, 0.002, 3.682], [3.188, 8.433, 3.682], [3.188, 5.196, 3.682], [3.188, 3.239, 3.682], [6.377, 0.002, 3.682], [6.377, 8.433, 3.682], [6.377, 5.196, 3.682], [6.377, 3.239, 3.682], [1.593, 7.79, 4.586], [1.592, 5.835, 4.599], [1.593, 2.598, 4.589], [1.592, 0.644, 4.598], [4.785, 7.792, 4.59], [4.784, 5.837, 4.6], [4.785, 2.596, 4.59], [4.784, 0.64, 4.604], [1.59, 10.394, 6.439], [4.787, 5.199, 6.442], [1.588, 5.199, 6.443], [4.789, 10.394, 6.452], [1.586, 8.437, 6.423], [4.792, 3.241, 6.43], [1.591, 3.243, 6.431], [4.787, 8.437, 6.433], [3.182, 7.787, 7.307], [3.191, 2.594, 7.313], [3.184, 0.645, 7.349], [3.186, 5.837, 7.345], [0.003, 7.786, 7.334], [0.006, 2.594, 7.34], [6.376, 5.833, 7.375], [0.007, 0.64, 7.381], [3.152, 8.458, 9.147], [3.216, 3.258, 9.155], [3.163, 10.405, 9.211], [3.197, 5.207, 9.207], [0.023, 8.452, 9.196], [6.371, 3.255, 9.205], [6.364, 5.208, 9.257], [0.029, 10.402, 9.261], [4.761, 7.832, 9.963], [4.786, 2.519, 10.033], [4.767, 5.93, 10.038], [1.62, 2.636, 10.025], [1.599, 7.706, 10.056], [4.774, 0.587, 10.089], [1.608, 0.718, 10.102], [1.601, 5.783, 10.124], [4.486, 10.138, 12.112], [1.903, 4.839, 12.115], [4.454, 6.406, 12.14], [1.87, 1.231, 12.221], [4.38, 3.133, 12.363], [1.922, 8.441, 12.366], [5.911, 8.284, 12.972], [6.009, 4.773, 13.04], [5.946, 1.436, 13.09], [2.672, 6.592, 13.79], [2.486, 3.112, 13.839], [2.815, 10.071, 13.961], [5.12, 6.612, 14.923], [5.177, 9.989, 14.942], [1.175, 4.944, 15.024], [1.187, 1.323, 15.035], [5.14, 3.152, 15.079], [1.225, 8.313, 15.094], [3.673, 1.391, 16.054], [3.625, 4.863, 16.034], [3.644, 8.298, 16.07], [0.433, 10.028, 16.84], [0.499, 3.116, 16.804], [0.411, 6.603, 16.819], [4.401, 10.059, 17.884], [4.397, 3.128, 17.886], [4.382, 6.558, 17.886], [1.971, 1.364, 17.919], [1.953, 4.866, 17.919], [1.956, 8.32, 17.917], [5.939, 1.408, 18.985], [5.92, 4.836, 18.964], [5.855, 8.309, 19.001], [2.724, 10.054, 19.767], [2.708, 3.102, 19.732], [2.677, 6.582, 19.749]]}, "structure_relaxed_in_r2scan": {"lattice_angstrom": [[6.377, 0.0, 0.0], [0.0, 10.388, 0.0], [-0.039, 2.622, 35.855]], "species": ["Pd", "Pd", "Pd", "Pd", "Pd", "Pd", "Ge", "Ge", "Ge", "Ge", "Ge", "Ge", "Pd", "Pd", "Pd", "Pd", "Pd", "Pd", "N", "N", "N", "Ga", "N", "Ga", "Ga", "Ga", "Ga", "Ga", "N", "N", "Ga", "Ga", "N", "N", "N", "N", "Ga", "Ga", "N", "N", "Ga", "Ga", "N", "N", "N", "N", "Ga", "Ga", "Ga", "Ga", "Ga", "N", "Ga", "N", "Ga", "N", "Ga", "N", "Ga", "N", "Ga", "N", "Ga", "N", "Ga", "N", "Ga", "N", "Ga", "N", "Ga", "N", "Ga", "N", "Ga", "N", "Ga", "N", "Ga", "N", "Ga", "N", "Ga", "N", "Ga", "N", "Ga", "N", "Ga", "N", "Ga", "N", "Ga", "N", "Ga", "N", "Ga", "N", "Ga", "N", "Ga", "N", "Ga", "N", "Ga", "N", "Ga", "N", "Ga", "N", "Ga", "N", "Ga", "N", "Ga", "Ga", "Ga", "Ga", "N", "N", "N", "N", "Ga", "Ga", "N", "N", "Ga", "Ga", "N", "N", "N", "N", "Ga", "Ga", "N", "N", "Ga", "Ga", "Ga", "Ga", "N", "Ga", "Ga", "N", "N", "N", "Pd", "Pd", "Pd", "Pd", "Pd", "Pd", "Ge", "Ge", "Ge", "Ge", "Ge", "Ge", "Pd", "Pd", "Pd", "Pd", "Pd", "Pd", "Ge", "Ge", "Ge", "Ge", "Ge", "Ge", "Pd", "Pd", "Pd", "Pd", "Pd", "Pd", "Ge", "Ge", "Ge", "Ge", "Ge", "Ge"], "cartesian_positions_angstrom": [[5.173, 0.498, -15.129], [1.23, 5.677, -15.133], [5.213, 7.464, -15.021], [5.197, 3.884, -15.03], [1.213, 2.18, -14.956], [1.272, 9.15, -14.931], [3.56, 2.236, -13.982], [3.932, 5.648, -13.808], [3.762, 9.143, -13.758], [0.442, 3.997, -13.1], [0.353, 7.336, -13.038], [0.528, 0.435, -13.057], [4.538, 0.659, -12.404], [1.988, 5.719, -12.407], [4.531, 3.715, -12.188], [1.949, 8.948, -12.133], [4.481, 7.312, -12.032], [1.89, 2.291, -12.095], [4.777, 8.395, -10.08], [4.77, 3.346, -10.064], [1.605, 3.2, -10.088], [4.772, 10.304, -10.071], [1.609, 8.536, -10.018], [1.581, 5.127, -10.056], [4.749, 5.27, -10.075], [1.605, 10.426, -9.969], [0.013, 7.81, -9.242], [6.352, 2.626, -9.258], [0.002, 5.86, -9.206], [6.346, 0.671, -9.201], [3.178, 7.809, -9.199], [3.212, 2.628, -9.212], [3.149, 5.862, -9.161], [3.22, 0.677, -9.16], [6.373, 3.242, -7.375], [6.378, 8.437, -7.363], [6.369, 5.193, -7.352], [6.371, 10.386, -7.341], [3.19, 3.245, -7.344], [3.189, 8.44, -7.335], [3.182, 5.192, -7.325], [3.194, 10.387, -7.318], [1.589, 0.648, -6.437], [4.783, 5.841, -6.435], [1.582, 5.84, -6.433], [4.788, 0.649, -6.427], [1.588, 2.606, -6.45], [4.788, 7.797, -6.442], [1.59, 7.798, -6.438], [4.787, 2.607, -6.441], [4.784, -0.001, -4.59], [4.784, 8.433, -4.598], [4.784, 5.195, -4.594], [4.784, 3.24, -4.599], [1.593, 0.001, -4.594], [1.593, 8.434, -4.597], [1.592, 5.193, -4.594], [1.593, 3.238, -4.603], [3.188, 7.792, -3.682], [3.188, 5.836, -3.682], [3.188, 2.599, -3.682], [3.188, 0.642, -3.682], [6.377, 7.792, -3.682], [6.377, 5.836, -3.682], [6.377, 2.599, -3.682], [6.377, 0.642, -3.682], [6.377, 0.002, -1.841], [6.377, 8.433, -1.841], [6.377, 5.196, -1.841], [6.377, 3.239, -1.841], [3.188, 0.002, -1.841], [3.188, 8.433, -1.841], [3.188, 5.196, -1.841], [3.188, 3.239, -1.841], [4.783, 7.792, -0.92], [4.783, 5.836, -0.92], [4.783, 2.599, -0.92], [4.783, 0.642, -0.92], [1.594, 7.792, -0.92], [1.594, 5.836, -0.92], [1.594, 2.599, -0.92], [1.594, 0.642, -0.92], [1.594, 0.002, 0.92], [1.594, 8.433, 0.92], [1.594, 5.196, 0.92], [1.594, 3.239, 0.92], [4.783, 0.002, 0.92], [4.783, 8.433, 0.92], [4.783, 5.196, 0.92], [4.783, 3.239, 0.92], [6.377, 7.792, 1.841], [6.377, 5.836, 1.841], [6.377, 2.599, 1.841], [6.377, 0.642, 1.841], [3.188, 7.792, 1.841], [3.188, 5.836, 1.841], [3.188, 2.599, 1.841], [3.188, 0.642, 1.841], [3.188, 0.002, 3.682], [3.188, 8.433, 3.682], [3.188, 5.196, 3.682], [3.188, 3.239, 3.682], [6.377, 0.002, 3.682], [6.377, 8.433, 3.682], [6.377, 5.196, 3.682], [6.377, 3.239, 3.682], [1.593, 7.791, 4.589], [1.593, 5.837, 4.597], [1.593, 2.599, 4.593], [1.593, 0.644, 4.597], [4.784, 7.793, 4.593], [4.784, 5.839, 4.596], [4.785, 2.597, 4.594], [4.784, 0.642, 4.602], [1.59, 10.401, 6.439], [4.788, 5.204, 6.437], [1.589, 5.203, 6.44], [4.789, 10.4, 6.448], [1.589, 8.443, 6.426], [4.795, 3.246, 6.432], [1.595, 3.247, 6.434], [4.788, 8.442, 6.436], [3.183, 7.793, 7.316], [3.195, 2.599, 7.323], [3.187, 0.652, 7.341], [3.188, 5.847, 7.332], [0.006, 7.793, 7.339], [0.008, 2.6, 7.35], [6.375, 5.844, 7.36], [0.004, 0.648, 7.372], [3.158, 8.474, 9.157], [3.228, 3.271, 9.158], [3.166, 10.425, 9.209], [3.2, 5.218, 9.196], [0.031, 8.468, 9.197], [6.376, 3.269, 9.203], [6.364, 5.22, 9.24], [0.025, 10.422, 9.256], [4.772, 7.837, 9.966], [4.796, 2.536, 10.054], [4.769, 5.946, 10.015], [1.628, 2.679, 10.071], [1.604, 7.714, 10.068], [4.773, 0.61, 10.084], [1.608, 0.755, 10.061], [1.6, 5.805, 10.076], [4.491, 10.094, 12.091], [1.899, 4.736, 12.03], [4.432, 6.365, 12.129], [1.851, 1.131, 12.183], [4.396, 3.138, 12.403], [1.848, 8.464, 12.398], [5.858, 8.242, 13.049], [6.029, 4.756, 13.036], [5.939, 1.414, 13.093], [2.623, 6.564, 13.757], [2.45, 3.067, 13.799], [2.823, 10.043, 13.978], [5.114, 6.573, 14.925], [5.172, 9.989, 14.951], [1.172, 4.884, 15.017], [1.187, 1.307, 15.024], [5.155, 3.101, 15.127], [1.212, 8.308, 15.124], [3.647, 1.373, 16.078], [3.608, 4.823, 16.023], [3.645, 8.275, 16.084], [0.433, 10.038, 16.859], [0.499, 3.09, 16.854], [0.42, 6.557, 16.809], [4.378, 10.039, 17.908], [4.402, 3.099, 17.912], [4.368, 6.545, 17.888], [1.98, 1.351, 17.961], [1.969, 4.844, 17.941], [1.945, 8.294, 17.937], [5.928, 1.366, 19.04], [5.913, 4.845, 18.99], [5.847, 8.286, 18.996], [2.739, 10.021, 19.826], [2.702, 3.084, 19.766], [2.699, 6.57, 19.769]]}}, {"contact_face": "(100)", "contact_strains_percent": [3.1, -4.2], "area_angstrom2": 66.2, "formula": "Ga64Ge32N64Pd36", "electron_barrier_eV": 1.29, "hole_barrier_eV": 1.86, "interface_energy_J_per_m2": 1.71, "k_mesh": [4, 4, 1], "largest_force_eV_per_angstrom": 0.057, "relaxation_settled": true, "thickest_mixed_layer_angstrom": 0.0, "contact_atoms": 68, "contact_atoms_over_3.6_angstrom_from_the_semiconductors": 50, "structure_from_the_learned_potential": {"lattice_angstrom": [[3.188, 5.194, 0.0], [-9.565, 5.194, 0.0], [-3.182, 4.322, 39.028]], "species": ["Pd", "Pd", "Pd", "Pd", "Pd", "Pd", "Ge", "Ge", "Ge", "Ge", "Ge", "Ge", "Pd", "Pd", "Pd", "Pd", "Pd", "Pd", "Ge", "N", "Ga", "Ga", "N", "N", "Ga", "Ga", "N", "Ga", "Ga", "N", "N", "N", "Ga", "N", "Ga", "N", "N", "Ga", "Ga", "Ga", "Ga", "N", "N", "N", "N", "N", "N", "Ga", "Ga", "Ga", "Ga", "Ga", "N", "Ga", "N", "Ga", "N", "Ga", "N", "Ga", "N", "Ga", "N", "Ga", "N", "Ga", "N", "Ga", "N", "Ga", "N", "Ga", "N", "Ga", "N", "Ga", "N", "Ga", "N", "Ga", "N", "Ga", "N", "Ga", "N", "Ga", "N", "Ga", "N", "Ga", "N", "Ga", "N", "Ga", "N", "Ga", "N", "Ga", "N", "Ga", "N", "Ga", "N", "Ga", "N", "Ga", "N", "Ga", "N", "Ga", "N", "Ga", "N", "Ga", "N", "Ga", "Ga", "Ga", "N", "Ga", "N", "N", "N", "N", "N", "Ga", "Ga", "Ga", "Ga", "N", "N", "Ga", "N", "Ga", "N", "N", "N", "Ga", "Ga", "N", "Ga", "Ga", "N", "Ga", "N", "Ga", "N", "Ge", "Pd", "Pd", "Pd", "Pd", "Pd", "Pd", "Ge", "Ge", "Ge", "Ge", "Ge", "Ge", "Pd", "Pd", "Pd", "Pd", "Pd", "Pd", "Ge", "Ge", "Ge", "Ge", "Ge", "Ge", "Pd", "Pd", "Pd", "Pd", "Pd", "Pd", "Ge", "Ge", "Ge", "Ge", "Ge", "Ge", "Pd", "Pd", "Pd", "Pd", "Pd", "Pd", "Ge", "Ge", "Ge", "Ge", "Ge", "Ge"], "cartesian_positions_angstrom": [[-1.01, 6.476, -15.3], [-4.622, 4.196, -15.252], [-4.262, 8.368, -15.154], [-7.794, 6.003, -15.114], [-1.327, 2.407, -15.108], [2.308, 4.766, -15.043], [-3.32, 6.274, -14.219], [-0.067, 4.401, -14.081], [-6.404, 7.919, -13.882], [-3.312, 2.7, -13.462], [-6.634, 4.518, -13.193], [-0.263, 0.87, -12.926], [-1.426, 5.804, -12.55], [-4.286, 4.816, -12.532], [1.603, 4.053, -12.282], [-1.228, 3.026, -12.293], [-4.452, 7.608, -12.21], [-7.532, 6.483, -12.199], [-2.051, 7.898, -11.627], [1.604, 3.261, -10.178], [-7.958, 5.139, -10.134], [-1.613, 5.172, -10.122], [-1.594, 3.24, -10.129], [-4.76, 8.408, -10.125], [-4.773, 5.236, -10.088], [1.598, 5.174, -9.994], [-4.835, 3.252, -9.899], [0.01, 2.605, -9.278], [-6.377, 7.786, -9.283], [0.019, 0.649, -9.219], [-0.006, 5.845, -9.206], [-6.381, 5.835, -9.195], [-3.148, 2.594, -9.196], [-3.185, 5.832, -9.152], [-3.272, 7.774, -9.062], [0.005, 3.229, -7.398], [-6.379, 8.424, -7.399], [-6.367, 10.379, -7.356], [-0.005, 5.181, -7.345], [-6.377, 5.203, -7.336], [-3.188, 5.171, -7.321], [-3.18, 3.222, -7.348], [-3.206, 8.444, -7.277], [1.599, 5.826, -6.451], [-1.591, 5.83, -6.434], [-7.976, 5.84, -6.441], [-4.784, 5.836, -6.429], [-7.972, 7.797, -6.46], [-1.577, 2.591, -6.446], [-1.587, 7.786, -6.421], [-4.812, 7.794, -6.414], [-1.592, 5.19, -4.591], [-1.591, 3.233, -4.607], [1.596, 5.192, -4.599], [1.594, 3.235, -4.614], [-4.784, 5.193, -4.588], [-4.78, 3.238, -4.592], [-7.972, 5.2, -4.595], [-4.791, 8.438, -4.589], [-3.188, 2.599, -3.682], [0.0, 5.836, -3.682], [0.0, 2.599, -3.682], [0.0, 0.642, -3.682], [-3.188, 7.792, -3.682], [-3.188, 5.836, -3.682], [-6.377, 7.792, -3.682], [-6.377, 5.836, -3.682], [0.0, 5.196, -1.841], [0.0, 3.239, -1.841], [0.0, 0.002, -1.841], [-6.377, 8.433, -1.841], [-3.188, 5.196, -1.841], [-3.188, 3.239, -1.841], [-6.377, 5.196, -1.841], [-3.188, 8.433, -1.841], [-1.594, 2.599, -0.92], [1.594, 5.836, -0.92], [1.594, 2.599, -0.92], [-7.971, 5.836, -0.92], [-4.783, 2.599, -0.92], [-1.594, 5.836, -0.92], [-4.783, 7.792, -0.92], [-4.783, 5.836, -0.92], [1.594, 5.196, 0.92], [1.594, 3.239, 0.92], [-7.971, 5.196, 0.92], [-4.783, 8.433, 0.92], [-1.594, 5.196, 0.92], [-1.594, 3.239, 0.92], [-4.783, 5.196, 0.92], [-4.783, 3.239, 0.92], [0.0, 2.599, 1.841], [0.0, 0.642, 1.841], [-6.377, 7.792, 1.841], [-6.377, 5.836, 1.841], [-3.188, 2.599, 1.841], [0.0, 5.836, 1.841], [-3.188, 7.792, 1.841], [-3.188, 5.836, 1.841], [0.0, 0.002, 3.682], [-6.377, 8.433, 3.682], [-6.377, 5.196, 3.682], [-3.188, 8.433, 3.682], [0.0, 5.196, 3.682], [0.0, 3.239, 3.682], [-3.188, 5.196, 3.682], [-3.188, 3.239, 3.682], [1.597, 2.595, 4.591], [-7.968, 5.832, 4.606], [-4.781, 7.792, 4.6], [-4.783, 5.834, 4.613], [-1.595, 2.598, 4.589], [1.597, 5.837, 4.591], [-4.783, 2.606, 4.596], [-1.602, 5.843, 4.588], [-1.622, 5.203, 6.414], [1.602, 5.196, 6.42], [-7.953, 5.194, 6.445], [-1.594, 3.246, 6.429], [-4.782, 5.207, 6.46], [1.599, 3.24, 6.434], [-4.786, 3.25, 6.442], [-4.776, 8.43, 6.451], [-0.017, 5.855, 7.278], [0.009, 0.634, 7.347], [0.001, 2.584, 7.321], [-3.187, 2.615, 7.338], [-6.38, 7.787, 7.345], [-3.176, 7.79, 7.356], [-6.371, 5.834, 7.396], [-3.19, 5.835, 7.398], [-0.083, 5.189, 9.063], [0.005, 3.246, 9.152], [-6.336, 10.398, 9.194], [-3.191, 3.25, 9.196], [-6.381, 8.455, 9.204], [-3.166, 8.454, 9.218], [-6.364, 5.215, 9.277], [-3.188, 5.201, 9.282], [1.544, 5.863, 9.902], [-4.776, 7.788, 9.993], [-1.583, 2.654, 10.09], [-7.97, 5.848, 10.128], [-7.987, 7.78, 10.118], [-1.572, 5.824, 10.125], [-1.58, 7.75, 10.136], [-4.771, 5.875, 10.17], [1.14, 5.301, 11.625], [-1.26, 5.01, 12.206], [-4.317, 3.881, 12.21], [-7.594, 5.625, 12.289], [-4.764, 6.65, 12.274], [-1.078, 2.219, 12.53], [1.786, 3.21, 12.547], [-3.433, 8.662, 12.92], [-0.237, 7.107, 13.2], [3.078, 5.293, 13.457], [-3.212, 5.324, 13.889], [-6.436, 6.988, 14.077], [-0.113, 3.676, 14.217], [-4.071, 7.363, 15.034], [-7.694, 4.998, 15.112], [-4.611, 3.405, 15.118], [-1.063, 5.763, 15.149], [-1.422, 1.592, 15.246], [2.204, 3.87, 15.299], [-2.358, 3.689, 16.191], [-5.451, 5.428, 16.194], [0.881, 1.858, 16.279], [0.834, 5.358, 17.013], [-2.333, 7.168, 16.944], [-5.441, 8.834, 16.982], [-1.015, 2.208, 18.054], [-4.204, 3.938, 18.053], [-7.313, 5.649, 18.033], [-1.468, 5.078, 18.05], [-4.573, 6.783, 18.072], [1.802, 3.311, 18.11], [-0.116, 7.058, 19.113], [-3.272, 8.775, 19.161], [3.115, 5.338, 19.127], [-0.109, 3.605, 19.874], [-3.283, 5.315, 19.902], [-6.448, 7.059, 19.906], [-1.467, 1.621, 20.953], [-4.572, 3.307, 20.978], [-7.771, 5.046, 20.918], [-1.0, 5.659, 20.967], [-4.145, 7.374, 21.011], [2.17, 3.946, 20.962], [-2.32, 3.703, 22.081], [-5.448, 5.36, 22.064], [0.828, 1.905, 22.004], [0.838, 5.424, 22.824], [-2.264, 7.146, 22.846], [-5.508, 8.784, 22.75]]}, "structure_relaxed_in_r2scan": {"lattice_angstrom": [[3.188, 5.194, 0.0], [-9.565, 5.194, 0.0], [-3.153, 4.329, 39.044]], "species": ["Pd", "Pd", "Pd", "Pd", "Pd", "Pd", "Ge", "Ge", "Ge", "Ge", "Ge", "Ge", "Pd", "Pd", "Pd", "Pd", "Pd", "Pd", "Ge", "N", "Ga", "Ga", "N", "N", "Ga", "Ga", "N", "Ga", "Ga", "N", "N", "N", "Ga", "N", "Ga", "N", "N", "Ga", "Ga", "Ga", "Ga", "N", "N", "N", "N", "N", "N", "Ga", "Ga", "Ga", "Ga", "Ga", "N", "Ga", "N", "Ga", "N", "Ga", "N", "Ga", "N", "Ga", "N", "Ga", "N", "Ga", "N", "Ga", "N", "Ga", "N", "Ga", "N", "Ga", "N", "Ga", "N", "Ga", "N", "Ga", "N", "Ga", "N", "Ga", "N", "Ga", "N", "Ga", "N", "Ga", "N", "Ga", "N", "Ga", "N", "Ga", "N", "Ga", "N", "Ga", "N", "Ga", "N", "Ga", "N", "Ga", "N", "Ga", "N", "Ga", "N", "Ga", "N", "Ga", "N", "Ga", "Ga", "Ga", "N", "Ga", "N", "N", "N", "N", "N", "Ga", "Ga", "Ga", "Ga", "N", "N", "Ga", "N", "Ga", "N", "N", "N", "Ga", "Ga", "N", "Ga", "Ga", "N", "Ga", "N", "Ga", "N", "Ge", "Pd", "Pd", "Pd", "Pd", "Pd", "Pd", "Ge", "Ge", "Ge", "Ge", "Ge", "Ge", "Pd", "Pd", "Pd", "Pd", "Pd", "Pd", "Ge", "Ge", "Ge", "Ge", "Ge", "Ge", "Pd", "Pd", "Pd", "Pd", "Pd", "Pd", "Ge", "Ge", "Ge", "Ge", "Ge", "Ge", "Pd", "Pd", "Pd", "Pd", "Pd", "Pd", "Ge", "Ge", "Ge", "Ge", "Ge", "Ge"], "cartesian_positions_angstrom": [[-1.036, 6.479, -15.286], [-4.621, 4.201, -15.29], [-4.3, 8.34, -15.177], [-7.824, 5.986, -15.13], [-1.359, 2.42, -15.095], [2.222, 4.774, -15.04], [-3.348, 6.277, -14.217], [-0.114, 4.411, -14.047], [-6.408, 7.933, -13.874], [-3.324, 2.691, -13.43], [-6.718, 4.481, -13.219], [-0.288, 0.874, -12.94], [-1.508, 5.781, -12.547], [-4.38, 4.824, -12.572], [1.593, 4.015, -12.265], [-1.235, 3.033, -12.251], [-4.448, 7.542, -12.157], [-7.544, 6.477, -12.232], [-2.01, 7.911, -11.646], [1.61, 3.272, -10.154], [-7.951, 5.145, -10.152], [-1.595, 5.172, -10.131], [-1.59, 3.249, -10.076], [-4.751, 8.422, -10.1], [-4.762, 5.278, -10.128], [1.607, 5.18, -9.982], [-4.822, 3.276, -9.91], [0.018, 2.614, -9.264], [-6.367, 7.799, -9.273], [0.032, 0.658, -9.218], [0.005, 5.85, -9.198], [-6.375, 5.848, -9.204], [-3.15, 2.601, -9.186], [-3.173, 5.843, -9.16], [-3.254, 7.786, -9.071], [0.012, 3.234, -7.38], [-6.373, 8.432, -7.384], [-6.359, 10.384, -7.357], [-0.0, 5.185, -7.345], [-6.371, 5.207, -7.351], [-3.185, 5.177, -7.335], [-3.18, 3.229, -7.335], [-3.196, 8.45, -7.275], [1.605, 5.831, -6.448], [-1.588, 5.833, -6.434], [-7.967, 5.843, -6.442], [-4.78, 5.84, -6.432], [-7.965, 7.8, -6.455], [-1.576, 2.595, -6.444], [-1.584, 7.788, -6.418], [-4.803, 7.796, -6.417], [-1.593, 5.19, -4.592], [-1.591, 3.235, -4.602], [1.596, 5.193, -4.6], [1.595, 3.237, -4.607], [-4.784, 5.194, -4.593], [-4.78, 3.24, -4.587], [-7.971, 5.2, -4.598], [-4.789, 8.438, -4.586], [-3.188, 2.599, -3.682], [0.0, 5.836, -3.682], [0.0, 2.599, -3.682], [0.0, 0.642, -3.682], [-3.188, 7.792, -3.682], [-3.188, 5.836, -3.682], [-6.377, 7.792, -3.682], [-6.377, 5.836, -3.682], [0.0, 5.196, -1.841], [0.0, 3.239, -1.841], [0.0, 0.002, -1.841], [-6.377, 8.433, -1.841], [-3.188, 5.196, -1.841], [-3.188, 3.239, -1.841], [-6.377, 5.196, -1.841], [-3.188, 8.433, -1.841], [-1.594, 2.599, -0.92], [1.594, 5.836, -0.92], [1.594, 2.599, -0.92], [-7.971, 5.836, -0.92], [-4.783, 2.599, -0.92], [-1.594, 5.836, -0.92], [-4.783, 7.792, -0.92], [-4.783, 5.836, -0.92], [1.594, 5.196, 0.92], [1.594, 3.239, 0.92], [-7.971, 5.196, 0.92], [-4.783, 8.433, 0.92], [-1.594, 5.196, 0.92], [-1.594, 3.239, 0.92], [-4.783, 5.196, 0.92], [-4.783, 3.239, 0.92], [0.0, 2.599, 1.841], [0.0, 0.642, 1.841], [-6.377, 7.792, 1.841], [-6.377, 5.836, 1.841], [-3.188, 2.599, 1.841], [0.0, 5.836, 1.841], [-3.188, 7.792, 1.841], [-3.188, 5.836, 1.841], [0.0, 0.002, 3.682], [-6.377, 8.433, 3.682], [-6.377, 5.196, 3.682], [-3.188, 8.433, 3.682], [0.0, 5.196, 3.682], [0.0, 3.239, 3.682], [-3.188, 5.196, 3.682], [-3.188, 3.239, 3.682], [1.596, 2.594, 4.592], [-7.967, 5.833, 4.601], [-4.78, 7.791, 4.6], [-4.782, 5.835, 4.606], [-1.595, 2.598, 4.593], [1.597, 5.838, 4.586], [-4.782, 2.604, 4.598], [-1.6, 5.842, 4.585], [-1.613, 5.202, 6.415], [1.607, 5.194, 6.417], [-7.95, 5.194, 6.444], [-1.59, 3.246, 6.432], [-4.775, 5.206, 6.455], [1.604, 3.238, 6.433], [-4.777, 3.249, 6.443], [-4.77, 8.431, 6.448], [-0.006, 5.856, 7.272], [0.011, 0.635, 7.334], [0.006, 2.583, 7.332], [-3.18, 2.613, 7.351], [-6.374, 7.785, 7.346], [-3.169, 7.791, 7.358], [-6.363, 5.835, 7.381], [-3.183, 5.838, 7.383], [-0.062, 5.193, 9.066], [0.02, 3.25, 9.155], [-6.334, 10.396, 9.185], [-3.181, 3.256, 9.206], [-6.367, 8.452, 9.2], [-3.153, 8.455, 9.22], [-6.354, 5.217, 9.265], [-3.174, 5.209, 9.272], [1.558, 5.877, 9.907], [-4.765, 7.784, 9.99], [-1.566, 2.684, 10.126], [-7.963, 5.853, 10.076], [-7.97, 7.774, 10.126], [-1.558, 5.83, 10.095], [-1.571, 7.746, 10.148], [-4.761, 5.875, 10.154], [1.18, 5.318, 11.642], [-1.251, 4.943, 12.148], [-4.342, 3.886, 12.226], [-7.604, 5.629, 12.248], [-4.764, 6.615, 12.271], [-1.171, 2.223, 12.568], [1.685, 3.187, 12.542], [-3.461, 8.669, 12.947], [-0.328, 7.083, 13.218], [3.063, 5.273, 13.416], [-3.184, 5.337, 13.873], [-6.472, 7.013, 14.04], [-0.152, 3.685, 14.216], [-4.135, 7.364, 15.051], [-7.717, 5.019, 15.082], [-4.612, 3.393, 15.135], [-1.075, 5.754, 15.186], [-1.404, 1.602, 15.278], [2.166, 3.887, 15.282], [-2.367, 3.692, 16.226], [-5.483, 5.412, 16.207], [0.882, 1.862, 16.271], [0.82, 5.365, 17.017], [-2.36, 7.157, 16.953], [-5.466, 8.826, 16.934], [-1.036, 2.189, 18.057], [-4.234, 3.928, 18.052], [-7.384, 5.649, 18.046], [-1.461, 5.075, 18.099], [-4.625, 6.786, 18.08], [1.801, 3.318, 18.091], [-0.131, 7.054, 19.137], [-3.32, 8.776, 19.146], [3.098, 5.337, 19.162], [-0.116, 3.598, 19.871], [-3.321, 5.324, 19.896], [-6.486, 7.052, 19.903], [-1.466, 1.619, 20.944], [-4.616, 3.318, 20.943], [-7.754, 5.051, 20.962], [-1.039, 5.658, 20.986], [-4.202, 7.376, 21.012], [2.152, 3.928, 20.96], [-2.357, 3.695, 22.092], [-5.446, 5.35, 22.111], [0.813, 1.903, 22.022], [0.825, 5.422, 22.807], [-2.271, 7.148, 22.833], [-5.492, 8.788, 22.776]]}}, {"contact_face": "(001)", "contact_strains_percent": [7.0, 0.5], "area_angstrom2": 66.2, "formula": "Ga64Ge22N64Pd24", "electron_barrier_eV": 1.27, "hole_barrier_eV": 1.88, "interface_energy_J_per_m2": 1.64, "rough_electron_barriers_at_the_semiconductors_upper_and_lower_faces_from_the_field_in_its_middle_eV": [1.33, 1.22], "k_mesh": [4, 4, 1], "largest_force_eV_per_angstrom": 0.095, "relaxation_settled": true, "thickest_mixed_layer_angstrom": 0.0, "contact_atoms": 46, "contact_atoms_over_3.6_angstrom_from_the_semiconductors": 30, "structure_from_the_learned_potential": {"lattice_angstrom": [[3.188, 5.194, 0.0], [-9.565, 5.194, 0.0], [3.943, -1.794, 34.146]], "species": ["Ge", "Ge", "Ge", "Ge", "Ge", "Ge", "Pd", "Pd", "Pd", "Pd", "Pd", "Pd", "Ge", "Ge", "Ga", "Ga", "Ga", "N", "N", "N", "N", "Ga", "N", "Ga", "N", "Ga", "N", "N", "Ga", "Ga", "Ga", "Ga", "N", "Ga", "N", "N", "Ga", "N", "N", "N", "N", "N", "Ga", "Ga", "Ga", "Ga", "Ga", "N", "Ga", "N", "Ga", "N", "Ga", "N", "Ga", "N", "Ga", "N", "Ga", "N", "Ga", "N", "Ga", "N", "Ga", "N", "Ga", "N", "Ga", "N", "Ga", "N", "Ga", "N", "Ga", "N", "Ga", "N", "Ga", "N", "Ga", "N", "Ga", "N", "Ga", "N", "Ga", "N", "Ga", "N", "Ga", "N", "Ga", "N", "Ga", "N", "Ga", "N", "Ga", "N", "Ga", "N", "Ga", "N", "Ga", "N", "Ga", "N", "Ga", "N", "Ga", "Ga", "Ga", "Ga", "N", "N", "N", "N", "N", "N", "N", "Ga", "Ga", "Ga", "N", "Ga", "Ga", "Ga", "Ga", "N", "N", "N", "N", "Ga", "Ga", "N", "N", "Ga", "N", "N", "Ga", "Ga", "Ge", "Ge", "Pd", "Pd", "Pd", "Pd", "Pd", "Ge", "Ge", "Ge", "Pd", "Ge", "Ge", "Pd", "Pd", "Pd", "Pd", "Pd", "Pd", "Ge", "Ge", "Ge", "Ge", "Ge", "Ge", "Ge", "Pd", "Pd", "Pd", "Pd", "Pd", "Pd"], "cartesian_positions_angstrom": [[-0.548, 1.886, -14.829], [-3.706, 3.618, -14.428], [-7.031, 5.156, -14.529], [-3.418, 7.52, -13.281], [-0.1, 5.997, -13.506], [-6.648, 9.127, -13.677], [0.299, 3.531, -13.195], [-5.923, 6.813, -13.053], [-2.362, 5.214, -12.732], [-0.894, 0.798, -12.47], [-7.789, 4.262, -12.309], [-4.306, 2.72, -12.229], [-1.798, 2.975, -11.821], [-8.032, 7.17, -11.78], [1.604, 5.107, -10.218], [-1.631, 5.27, -10.194], [-4.778, 5.104, -9.97], [-4.761, 3.235, -10.09], [-4.783, 8.513, -10.1], [1.579, 3.1, -10.136], [-1.593, 3.295, -9.969], [-7.993, 5.188, -9.925], [0.004, 5.81, -9.279], [-3.213, 7.825, -9.272], [-3.204, 5.874, -9.227], [-6.324, 7.809, -9.223], [-6.339, 5.858, -9.176], [-0.068, 0.615, -9.142], [-3.205, 2.572, -9.162], [-0.016, 2.563, -9.138], [-0.0, 5.185, -7.383], [-3.178, 5.195, -7.351], [-3.187, 8.424, -7.378], [-6.368, 5.178, -7.31], [-3.19, 3.235, -7.342], [-6.38, 8.414, -7.358], [-6.403, 10.36, -7.304], [0.007, 3.234, -7.335], [-1.586, 5.834, -6.46], [-7.976, 5.824, -6.437], [1.572, 5.836, -6.435], [-4.77, 5.832, -6.437], [-4.775, 7.791, -6.444], [-1.603, 7.793, -6.438], [-7.964, 7.78, -6.427], [-1.597, 2.598, -6.421], [-1.592, 5.198, -4.6], [-1.594, 3.243, -4.596], [1.588, 5.192, -4.589], [1.595, 3.237, -4.599], [-4.779, 5.192, -4.588], [-4.785, 3.236, -4.603], [-7.971, 5.189, -4.585], [-4.782, 8.429, -4.605], [-3.188, 2.599, -3.682], [0.0, 5.836, -3.682], [0.0, 2.599, -3.682], [0.0, 0.642, -3.682], [-3.188, 7.792, -3.682], [-3.188, 5.836, -3.682], [-6.377, 7.792, -3.682], [-6.377, 5.836, -3.682], [0.0, 5.196, -1.841], [0.0, 3.239, -1.841], [0.0, 0.002, -1.841], [-6.377, 8.433, -1.841], [-3.188, 5.196, -1.841], [-3.188, 3.239, -1.841], [-6.377, 5.196, -1.841], [-3.188, 8.433, -1.841], [-1.594, 2.599, -0.92], [1.594, 5.836, -0.92], [1.594, 2.599, -0.92], [-7.971, 5.836, -0.92], [-4.783, 2.599, -0.92], [-1.594, 5.836, -0.92], [-4.783, 7.792, -0.92], [-4.783, 5.836, -0.92], [1.594, 5.196, 0.92], [1.594, 3.239, 0.92], [-7.971, 5.196, 0.92], [-4.783, 8.433, 0.92], [-1.594, 5.196, 0.92], [-1.594, 3.239, 0.92], [-4.783, 5.196, 0.92], [-4.783, 3.239, 0.92], [0.0, 2.599, 1.841], [0.0, 0.642, 1.841], [-6.377, 7.792, 1.841], [-6.377, 5.836, 1.841], [-3.188, 2.599, 1.841], [0.0, 5.836, 1.841], [-3.188, 7.792, 1.841], [-3.188, 5.836, 1.841], [0.0, 0.002, 3.682], [-6.377, 8.433, 3.682], [-6.377, 5.196, 3.682], [-3.188, 8.433, 3.682], [0.0, 5.196, 3.682], [0.0, 3.239, 3.682], [-3.188, 5.196, 3.682], [-3.188, 3.239, 3.682], [1.593, 2.597, 4.595], [-7.969, 5.837, 4.597], [-4.782, 7.79, 4.59], [-4.784, 5.834, 4.602], [-1.593, 2.601, 4.595], [1.592, 5.838, 4.593], [-4.781, 2.602, 4.596], [-1.594, 5.839, 4.598], [1.593, 5.19, 6.417], [-1.599, 5.204, 6.428], [-4.785, 5.203, 6.44], [-7.957, 5.199, 6.428], [-4.786, 8.438, 6.433], [-1.587, 3.245, 6.448], [1.586, 3.236, 6.45], [-4.772, 3.243, 6.45], [-0.002, 0.642, 7.316], [0.003, 5.835, 7.344], [-3.188, 5.852, 7.345], [-3.193, 7.809, 7.338], [-6.377, 7.772, 7.332], [-3.174, 2.602, 7.351], [-6.374, 5.828, 7.372], [-0.004, 2.588, 7.364], [-0.018, 5.152, 9.15], [-6.342, 10.36, 9.118], [-3.208, 5.247, 9.193], [-6.391, 8.42, 9.18], [-3.207, 8.496, 9.191], [-0.024, 3.204, 9.265], [-3.146, 3.289, 9.211], [-6.37, 5.248, 9.271], [-1.596, 7.925, 10.032], [-1.578, 5.933, 9.976], [-8.014, 5.806, 10.081], [-7.958, 7.716, 10.134], [1.6, 5.768, 10.017], [-4.755, 5.9, 10.106], [-4.792, 7.798, 10.068], [-1.617, 2.552, 10.183], [1.768, 5.012, 11.781], [-1.587, 6.027, 11.864], [-5.298, 10.249, 12.116], [-1.901, 8.396, 12.569], [-4.182, 6.38, 12.319], [-7.248, 7.864, 12.61], [-0.337, 4.216, 12.944], [-3.017, 4.265, 13.335], [-6.306, 5.341, 13.206], [0.048, 1.775, 13.448], [0.77, 7.164, 12.645], [-5.839, 9.357, 14.341], [-3.138, 7.171, 14.445], [-1.987, 5.02, 15.441], [-5.602, 6.93, 14.981], [1.263, 3.379, 15.198], [-4.152, 2.625, 15.479], [-6.784, 4.187, 15.704], [-0.434, 0.818, 15.826], [0.422, 5.803, 14.791], [-4.376, 5.018, 16.364], [-7.53, 6.594, 16.524], [-0.895, 3.194, 16.671], [-1.235, 6.15, 17.627], [-4.686, 7.807, 17.429], [1.786, 4.404, 17.477], [-5.265, 3.304, 18.115], [-8.499, 5.06, 18.236], [-1.902, 1.587, 18.301], [-3.644, 5.848, 18.704], [-6.929, 7.706, 18.792], [-0.17, 4.206, 19.013]]}, "structure_relaxed_in_r2scan": {"lattice_angstrom": [[3.188, 5.194, 0.0], [-9.565, 5.194, 0.0], [3.797, -1.881, 34.022]], "species": ["Ge", "Ge", "Ge", "Ge", "Ge", "Ge", "Pd", "Pd", "Pd", "Pd", "Pd", "Pd", "Ge", "Ge", "Ga", "Ga", "Ga", "N", "N", "N", "N", "Ga", "N", "Ga", "N", "Ga", "N", "N", "Ga", "Ga", "Ga", "Ga", "N", "Ga", "N", "N", "Ga", "N", "N", "N", "N", "N", "Ga", "Ga", "Ga", "Ga", "Ga", "N", "Ga", "N", "Ga", "N", "Ga", "N", "Ga", "N", "Ga", "N", "Ga", "N", "Ga", "N", "Ga", "N", "Ga", "N", "Ga", "N", "Ga", "N", "Ga", "N", "Ga", "N", "Ga", "N", "Ga", "N", "Ga", "N", "Ga", "N", "Ga", "N", "Ga", "N", "Ga", "N", "Ga", "N", "Ga", "N", "Ga", "N", "Ga", "N", "Ga", "N", "Ga", "N", "Ga", "N", "Ga", "N", "Ga", "N", "Ga", "N", "Ga", "N", "Ga", "Ga", "Ga", "Ga", "N", "N", "N", "N", "N", "N", "N", "Ga", "Ga", "Ga", "N", "Ga", "Ga", "Ga", "Ga", "N", "N", "N", "N", "Ga", "Ga", "N", "N", "Ga", "N", "N", "Ga", "Ga", "Ge", "Ge", "Pd", "Pd", "Pd", "Pd", "Pd", "Ge", "Ge", "Ge", "Pd", "Ge", "Ge", "Pd", "Pd", "Pd", "Pd", "Pd", "Pd", "Ge", "Ge", "Ge", "Ge", "Ge", "Ge", "Ge", "Pd", "Pd", "Pd", "Pd", "Pd", "Pd"], "cartesian_positions_angstrom": [[-0.433, 2.007, -14.758], [-3.691, 3.68, -14.453], [-6.872, 5.276, -14.509], [-3.343, 7.633, -13.383], [-0.207, 6.069, -13.454], [-6.574, 9.158, -13.512], [0.348, 3.608, -13.091], [-5.782, 6.834, -12.918], [-2.455, 5.316, -12.679], [-1.05, 0.852, -12.513], [-7.602, 4.344, -12.299], [-4.388, 2.978, -12.203], [-1.841, 3.059, -11.839], [-7.977, 7.161, -11.774], [1.578, 5.117, -10.254], [-1.659, 5.282, -10.198], [-4.782, 5.118, -10.035], [-4.766, 3.243, -10.013], [-4.775, 8.519, -10.069], [1.583, 3.105, -10.13], [-1.602, 3.301, -9.971], [-7.996, 5.195, -9.931], [-0.008, 5.807, -9.28], [-3.212, 7.824, -9.248], [-3.221, 5.875, -9.204], [-6.325, 7.808, -9.221], [-6.341, 5.857, -9.165], [-0.082, 0.614, -9.157], [-3.204, 2.571, -9.157], [-0.025, 2.562, -9.161], [-0.007, 5.18, -7.4], [-3.188, 5.191, -7.359], [-3.189, 8.426, -7.346], [-6.366, 5.179, -7.322], [-3.186, 3.232, -7.324], [-6.383, 8.417, -7.348], [-6.408, 10.362, -7.324], [0.004, 3.229, -7.341], [-1.59, 5.83, -6.46], [-7.98, 5.825, -6.44], [1.567, 5.831, -6.438], [-4.774, 5.833, -6.428], [-4.78, 7.791, -6.439], [-1.602, 7.789, -6.436], [-7.969, 7.779, -6.434], [-1.595, 2.594, -6.424], [-1.592, 5.197, -4.607], [-1.592, 3.241, -4.591], [1.588, 5.191, -4.597], [1.594, 3.236, -4.596], [-4.78, 5.191, -4.593], [-4.783, 3.235, -4.593], [-7.972, 5.19, -4.595], [-4.784, 8.431, -4.595], [-3.188, 2.599, -3.682], [0.0, 5.836, -3.682], [0.0, 2.599, -3.682], [0.0, 0.642, -3.682], [-3.188, 7.792, -3.682], [-3.188, 5.836, -3.682], [-6.377, 7.792, -3.682], [-6.377, 5.836, -3.682], [0.0, 5.196, -1.841], [0.0, 3.239, -1.841], [0.0, 0.002, -1.841], [-6.377, 8.433, -1.841], [-3.188, 5.196, -1.841], [-3.188, 3.239, -1.841], [-6.377, 5.196, -1.841], [-3.188, 8.433, -1.841], [-1.594, 2.599, -0.92], [1.594, 5.836, -0.92], [1.594, 2.599, -0.92], [-7.971, 5.836, -0.92], [-4.783, 2.599, -0.92], [-1.594, 5.836, -0.92], [-4.783, 7.792, -0.92], [-4.783, 5.836, -0.92], [1.594, 5.196, 0.92], [1.594, 3.239, 0.92], [-7.971, 5.196, 0.92], [-4.783, 8.433, 0.92], [-1.594, 5.196, 0.92], [-1.594, 3.239, 0.92], [-4.783, 5.196, 0.92], [-4.783, 3.239, 0.92], [0.0, 2.599, 1.841], [0.0, 0.642, 1.841], [-6.377, 7.792, 1.841], [-6.377, 5.836, 1.841], [-3.188, 2.599, 1.841], [0.0, 5.836, 1.841], [-3.188, 7.792, 1.841], [-3.188, 5.836, 1.841], [0.0, 0.002, 3.682], [-6.377, 8.433, 3.682], [-6.377, 5.196, 3.682], [-3.188, 8.433, 3.682], [0.0, 5.196, 3.682], [0.0, 3.239, 3.682], [-3.188, 5.196, 3.682], [-3.188, 3.239, 3.682], [1.593, 2.599, 4.602], [-7.969, 5.84, 4.587], [-4.781, 7.792, 4.598], [-4.782, 5.836, 4.594], [-1.593, 2.604, 4.604], [1.592, 5.842, 4.585], [-4.78, 2.604, 4.609], [-1.592, 5.842, 4.592], [1.595, 5.199, 6.418], [-1.591, 5.215, 6.434], [-4.778, 5.211, 6.444], [-7.954, 5.206, 6.429], [-4.778, 8.445, 6.432], [-1.585, 3.256, 6.446], [1.59, 3.246, 6.443], [-4.765, 3.25, 6.457], [-0.001, 0.657, 7.3], [0.012, 5.85, 7.343], [-3.18, 5.863, 7.333], [-3.188, 7.818, 7.36], [-6.37, 7.785, 7.342], [-3.164, 2.616, 7.38], [-6.37, 5.843, 7.351], [-0.0, 2.603, 7.372], [0.005, 5.185, 9.168], [-6.34, 10.386, 9.117], [-3.194, 5.264, 9.194], [-6.382, 8.444, 9.172], [-3.196, 8.511, 9.197], [-0.001, 3.236, 9.243], [-3.124, 3.303, 9.235], [-6.36, 5.267, 9.26], [-1.581, 7.946, 10.058], [-1.569, 5.959, 9.972], [-8.001, 5.826, 10.047], [-7.948, 7.73, 10.129], [1.62, 5.816, 10.036], [-4.749, 5.934, 10.054], [-4.79, 7.838, 10.125], [-1.572, 2.612, 10.255], [1.808, 4.993, 11.77], [-1.608, 6.009, 11.877], [-5.227, 10.115, 12.087], [-1.863, 8.357, 12.573], [-4.258, 6.391, 12.286], [-7.192, 7.833, 12.574], [-0.369, 3.985, 12.614], [-2.986, 4.251, 13.275], [-6.288, 5.257, 13.252], [0.106, 1.662, 13.389], [0.778, 7.096, 12.724], [-5.855, 9.314, 14.338], [-3.163, 7.191, 14.404], [-2.18, 5.056, 15.482], [-5.623, 6.918, 14.992], [1.237, 3.304, 15.131], [-4.052, 2.49, 15.49], [-6.819, 4.136, 15.733], [-0.576, 0.805, 15.711], [0.252, 5.563, 14.62], [-4.498, 4.952, 16.349], [-7.634, 6.519, 16.442], [-0.937, 3.205, 16.551], [-1.308, 6.15, 17.569], [-4.72, 7.78, 17.413], [1.717, 4.408, 17.402], [-5.29, 3.294, 18.149], [-8.524, 5.054, 18.222], [-2.07, 1.605, 18.098], [-3.612, 5.842, 18.64], [-6.965, 7.718, 18.695], [-0.326, 4.156, 18.907]]}}], "notes_on_the_results": {"notes": ["the search could add or remove atoms at the chemical potentials given, as if from a reservoir, and the interface energy includes what that gained; had the two crystals been their only source, with pure elements left over, the same cells would give 1.91 J/m², or less if those elements reacted in turn"]}, "run_times": ["structure search with the learned potential PET-MAD, 3 runs (174 to 196 atoms): 879 to 1,224 s each on 16 vCPUs (AMD EPYC).", "r²SCAN relaxation in our DFT code, 3 runs (174 to 196 atoms): 286 to 365 s each on 16 vCPUs (AMD EPYC).", "r²SCAN single point in our DFT code (182 atoms): 1,501 s on 16 vCPUs (AMD EPYC).", "r²SCAN single point in our DFT code (196 atoms): 434 s on 60 vCPUs (AMD EPYC).", "r²SCAN single point in our DFT code (174 atoms): 262 s on 16 vCPUs (AMD EPYC)."]}